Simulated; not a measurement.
{"formula": "Sn2P2Se6", "space_group": "Pc", "property": "spin–orbit splittings at the band edges", "method": {"name": "r²SCAN with spin–orbit coupling", "program": "dft", "known_error": "In our tests on 11 semiconductors with no atom heavier than tellurium, r²SCAN's split-off energies were typically 5% under the measured ones (in Carrier and Wei, arXiv:cond-mat/0403409), while its gaps are usually too narrow, and its spin splittings have had only one test against measurement (Sakano et al., arXiv:1205.3005)."}, "notes": ["The bands, and so the gap, were made self-consistent with spin–orbit coupling, with no atom moved.", "Coordinates of k are in the reciprocal axes of the conventional cell.", "The remaining notes are on the crystal's structure and ground state.", "The gap in r²SCAN+rVV10 is typically 20 to 30% too narrow, by our tests."], "values": {"r²SCAN_gap_without_the_coupling_eV": 1.65, "r²SCAN_gap_with_the_coupling_eV": 1.6, "valence_top_at": "near k = (0, 0.31, 0)", "conduction_bottom_at": "near k = (0.5, 0.25, 0)", "valence_spin_splitting_meV": 20, "conduction_spin_splitting_meV": 24}, "measured": ["Measured: band gap 2.0 eV (77 K)."], "structure": {"cell": {"a": 6.867, "b": 7.735, "c": 11.946, "beta": 124.34}, "sites": [["Sn", "2a", 0, 0.119, 0], ["Sn", "2a", 0.4584, 0.3644, 0.5079], ["P", "2a", 0.0752, 0.3597, 0.6459], ["P", "2a", 0.3231, 0.1463, 0.7748], ["Se", "2a", 0.094, 0.0602, 0.2617], ["Se", "2a", 0.3137, 0.4429, 0.1558], ["Se", "2a", 0.481, 0.0552, 0.6674], ["Se", "2a", 0.5696, 0.2519, 0.9772], ["Se", "2a", 0.8276, 0.2421, 0.4472], ["Se", "2a", 0.9042, 0.4529, 0.7437]], "relaxed_in": "r²SCAN+rVV10", "starting_structure": "a calculated one from the Materials Project"}, "ground_state": {"method": "r²SCAN+rVV10", "program": "dft", "energy_above_hull_meV_per_atom": 10, "magnetic_order": "none"}, "notes_on_the_results": {"notes": ["Without the coupling, neither edge is a threefold level that lies clear of the other bands, so no split-off energy is given.", "Spins at the valence edge: the band's two branches lie 20 meV apart. The edge lies 0.152 Å⁻¹ from the zone-boundary point k = (0, 0.5, 0), where time reversal makes them meet, and 96 meV higher than the band there. That is more than the splitting, so the edge has been moved by something else, and no linear coefficient describes it. Close to that point the band's branches part by 2αk, with α of 0.87 eV Å along [0 1 0], 0.17 along [1 0 −1], and next to nothing at right angles to both, which doesn't count as the edge's.", "Spins at the conduction edge: the band's two branches lie 24 meV apart, with their spins roughly along [3 0 2]. The edge is a valley away from the k-points at which time reversal makes them meet, so it has no linear coefficient. Of such points the band comes nearest to the edge at the zone-boundary point k = (0.5, 0, 0), 93 meV higher, near which its branches part by 2αk, with α of 0.17 eV Å roughly along [3 0 1], 0.10 along [0 1 0], and next to nothing at right angles to both."]}, "run_times": {"this_property": ["r²SCAN single point (20 atoms, 24 k-points): 46 s on 4 vCPUs (AMD EPYC).", "r²SCAN single point (20 atoms, 72 k-points): 47 s on 16 vCPUs (Intel Xeon).", "r²SCAN single point with band energies, 2 runs (20 atoms, 24 k-points): 35 s (bands at 55 k-points) and 37 s (bands at 57 k-points) on 16 vCPUs (AMD EPYC).", "r²SCAN single point with band energies (20 atoms, 24 k-points, bands at 10 k-points): 33 s on 4 vCPUs (AMD EPYC).", "r²SCAN+SOC single point with band energies (20 atoms, 24 k-points, with a search for the band edges over many further k-points): 3.5 min on 16 vCPUs (AMD EPYC).", "Together these used 94 vCPU-minutes."]}}